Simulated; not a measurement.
{"material": "amorphous Si₂₃As₁₈Se₄₁Te₁₈", "nominal_atomic_percent": {"As": 18.0, "Se": 41.0, "Si": 23.0, "Te": 18.0}, "how_its_cells_were_made": "A learned potential (a NEP) cooled 6 melts of about 100 atoms (starting temperature 1200 K) at 0.7 K/ps, under 0.3 GPa, and another, PET-MAD, annealed them. VASP, in r²SCAN+rVV10 without spin, then relaxed each glass's atoms and volume at 0 K. The melts were cooled under a load, which was chosen to bring six trial glasses near their measured densities. So fast a quench leaves more disorder than a real glass has, and the composition may really crystallise or unmix.", "cell": "Number 3 of 6. One cell's values scatter about the glass's.", "atoms_in_the_cell": {"As": 18, "Se": 41, "Si": 23, "Te": 18}, "structure": {"method": "A learned potential's quench, last relaxed in r²SCAN+rVV10 by our DFT code.", "cubic_cell_side_angstrom": 14.738, "positions_angstrom": {"As": [[1.37, 6.06, 13.74], [9.69, 3.68, 9.09], [3.51, 7.06, 14.59], [8.89, 4.79, 2.84], [3.61, 9.11, 13.24], [7.24, 4.31, 9.16], [5.48, 5.29, 1.68], [0.49, 5.47, 1.31], [6.05, 12.92, 12.93], [8.54, 10.79, 9.25], [2.61, 7.7, 2.06], [9.33, 13.8, 8.13], [6.45, 10.4, 7.88], [7.99, 8.12, 3.38], [3.13, 10.08, 2.27], [4.27, 6.46, 3.52], [2.15, 4.44, 7.94], [9.5, 2.42, 11.24]], "Se": [[5.86, 12.79, 7.79], [1.52, 8.5, 9.33], [1.21, 12.96, 1.45], [9.42, 13.05, 14.36], [12.15, 9.61, 8.1], [8.62, 6.25, 4.77], [4.66, 4.04, 13.34], [0.43, 13.86, 11.42], [4.01, 12.66, 14.26], [6.96, 0.41, 5.17], [3.07, 9.9, 6.52], [12.07, 6.91, 13.73], [12.72, 13.3, 1.13], [14.55, 11.86, 8.05], [8.02, 11.82, 4.77], [3.38, 6.25, 6.9], [10.1, 3.72, 0.0], [13.86, 11.79, 4.46], [11.63, 6.49, 2.39], [13.91, 9.63, 1.49], [0.13, 0.67, 3.97], [10.55, 3.28, 3.88], [11.28, 13.12, 6.98], [2.22, 3.77, 1.62], [5.17, 9.54, 9.71], [14.19, 4.4, 4.45], [2.52, 13.12, 5.14], [6.32, 13.96, 1.89], [7.86, 5.77, 12.35], [12.31, 0.73, 13.15], [0.23, 7.97, 5.63], [13.15, 4.09, 11.46], [1.71, 2.22, 12.84], [9.91, 14.57, 3.06], [10.92, 6.82, 10.15], [13.6, 3.77, 0.63], [7.47, 6.69, 8.78], [10.67, 10.84, 2.59], [11.74, 6.3, 6.03], [14.58, 5.34, 8.25], [12.52, 0.99, 9.6]], "Si": [[7.25, 12.71, 0.22], [11.85, 5.19, 0.5], [1.78, 0.51, 5.57], [11.85, 2.2, 11.42], [11.99, 5.01, 4.15], [8.69, 7.13, 10.67], [11.51, 5.58, 11.96], [1.18, 10.66, 1.06], [14.0, 5.96, 6.16], [1.94, 7.99, 7.12], [10.53, 12.93, 1.62], [12.32, 11.84, 8.58], [9.66, 4.37, 12.58], [0.74, 13.21, 3.7], [3.51, 2.99, 11.63], [12.87, 11.41, 2.43], [2.48, 3.99, 14.09], [7.64, 13.34, 6.46], [7.83, 13.79, 3.58], [0.96, 13.42, 9.24], [3.12, 10.06, 8.81], [12.93, 14.28, 11.3], [4.4, 10.52, 0.26]], "Te": [[12.12, 1.77, 6.34], [1.23, 10.12, 13.34], [9.61, 1.78, 7.17], [9.71, 9.34, 7.45], [3.14, 12.32, 9.84], [4.97, 1.21, 10.57], [6.66, 4.09, 6.57], [1.15, 0.93, 8.0], [5.63, 8.52, 4.35], [6.18, 0.75, 13.01], [11.67, 12.12, 10.99], [6.7, 3.34, 3.03], [7.39, 6.93, 1.1], [3.27, 2.43, 4.93], [4.67, 2.25, 7.34], [8.3, 9.44, 11.53], [3.14, 5.08, 10.3], [6.9, 10.26, 0.63]]}}, "density": {"method": "The volume that VASP's r²SCAN+rVV10 gave after the learned potential's quench.", "known_error": "It was about 4% under the measured density in 32 chalcogenide glasses and films.", "g_per_cm3": 3.91}, "thermal_conductivity": {"method": "Calculated by the harmonic theory of Allen and Feldman, in r²SCAN+rVV10 without spin, by our plane-wave PAW DFT code. That relaxed the cell's atoms again at its volume, to 0.003 eV/Å, and found its force constants by perturbation theory, at 300 eV and Γ. They were interpolated to 4×4×4 wavevectors, with the long-ranged forces of the Born charges. A mode's diffusivity sums its couplings to the others by the heat flux, and we gave that sum's delta function a Gaussian's standard deviation of 0.44 meV, which is four spacings of the lower half of the modes. The modes have Bose–Einstein statistics, and the structure is frozen at every temperature. Anharmonicity, the long free paths of sound waves, any electrons' heat and a film's interfaces are left out.", "known_error": "It usually reads low, and it failed its check on changes. For about 35 chalcogenide glasses and films at room temperature, it gave a median of about 0.75 of the measured value, and 0.6 to 1.15 for eight in ten. Most bulk selenides read about 0.7, as did Ge₂Sb₂Te₅, the best-measured film, while one laboratory's films and two Te-rich glasses mostly read high. It followed the changes among bulk Ge–Ga–Se glasses, but among like tellurides it did worse than assuming none. Other temperatures are unchecked, and many such glasses soften or crystallise below 600 K.", "at_300_k_w_per_m_k": 0.13, "along_x_y_and_z_at_300_k_w_per_m_k": [0.165, 0.113, 0.113], "by_temperature_w_per_m_k": {"100 K": 0.113, "150 K": 0.121, "200 K": 0.126, "250 K": 0.129, "300 K": 0.13, "400 K": 0.132, "500 K": 0.133, "600 K": 0.134}}, "dielectric_response": {"method": "Perturbation theory in r²SCAN+rVV10 by our DFT code, on one shifted k-point, with the ions' part from the harmonic modes at Γ. One soft mode can dominate that part in a cell.", "known_error": "These weren't checked against measurements, and defect levels in a quenched cell's gap can inflate them. In 99 chalcogenide cells the electronic constant was a median 6% above that of a method in VASP, and the static one 9%.", "electronic_dielectric_constant": 6.71, "static_dielectric_constant": 8.7, "mean_born_charges_e": {"As": 0.53, "Se": -1.23, "Si": 2.19, "Te": -0.53}}, "run_times": ["r²SCAN+rVV10 relaxation, perturbation theory with a field and Allen–Feldman sums in our DFT code (100 atoms): 1,054 s on 16 vCPUs (AMD EPYC)."]}